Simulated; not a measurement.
{"formula": "Sr2CuAg", "space_group": "Amm2", "property": "orbital make-up of the electronic states", "method": {"name": "r²SCAN, with Löwdin's projections of the states", "program": "our DFT code", "known_error": "In our tests on 61 crystals, our DFT code and VASP agreed within 0.05 eV on a centre and 1 point on a share nine times in ten, but another choice of orbitals often changes a share by 10 to 60% of itself, and typically moves a centre by 0.1 eV, or by 0.3 for an early metal's d and 0.7 for a metal's p."}, "notes": ["Our DFT code projects the states on free atoms' orbitals, made orthogonal by Löwdin's method, and our own script averages over energy, so counts and shares are approximate.", "A shell's centre is the mean energy of the middle 80% of its filled states, over all its element's atoms, and its marks are the means around their 10% and 90% points. Its count includes its share of the bonds, so a formally empty shell has one too.", "Energies are from the Fermi level, and states are counted down to −12 eV. A shell may have gaps between its marks, so its centre is a mean and needn't be a level. Weight in a distant band can pull a mark far out, and the centre too.", "Densities of states are of both spins, and are converged to about 5%, except beside narrow peaks and in dips. Those at the Fermi level are averaged over about 0.1 eV, so beside a steep edge they take in its tail.", "The rest of the states lies in shells that aren't named, such as most elements' outer s, or in no orbital, as between the atoms. Most metals' empty p shells aren't projected on, so their neighbours' counts and shares take in part of that weight.", "The empty d shell of Sr is projected on for the shares, and not for the counts.", "The d shell of Sr is wide enough to take in part of the neighbours' states, so its weight at the Fermi level can be too high."], "values": {"filled_shells": {"Cu 3d": {"electrons_per_atom": 9.9, "centre_eV": -2.72, "lower_mark_eV": -3.0, "upper_mark_eV": -2.5}, "Ag 4d": {"electrons_per_atom": 9.9, "centre_eV": -5.19, "lower_mark_eV": -5.4, "upper_mark_eV": -4.8}}, "states_at_the_fermi_level_per_eV_per_atom": 0.59, "mean_states_per_eV_per_atom_in_ranges_from_the_fermi_level": {"−1.5 to 0 eV": 0.35, "−0.3 to 0 eV": 0.51, "0 to 0.3 eV": 0.58, "0 to 1.5 eV": 0.93}, "shares_at_the_fermi_level_percent": {"Sr 4d": 59, "Cu 3d": 2, "Ag 4d": 1, "the rest": 37}, "states_at_the_fermi_level_per_eV_per_atom_of_its_element": {"Sr 4d": 0.69, "Cu 3d": 0.055, "Ag 4d": 0.032}}, "structure": {"cell": {"a": 4.584, "b": 4.464, "c": 11.725}, "sites": [["Sr", "2a", 0, 0, 0], ["Sr", "2b", 0.5, 0, 0.2802], ["Cu", "2a", 0, 0, 0.7001], ["Ag", "2b", 0.5, 0, 0.5797]], "relaxed_in": "r²SCAN", "starting_structure": "a calculated one from the Alexandria database"}, "ground_state": {"method": "r²SCAN", "program": "our DFT code", "energy_above_hull_meV_per_atom": 36, "magnetic_order": "none"}, "notes_on_the_results": {"notes": ["Within 1.5 eV of the Fermi level the density of states, per eV and atom and averaged over about 0.1 eV, is highest (1.39) at +1.30 eV. Within 1.5 eV of the Fermi level it is lowest (0.15) at −1.25 eV."]}, "run_times": {"this_property": ["Our DFT code, r²SCAN single point with density of states, 2 runs (4 atoms, 648 k-points, 3,584-point k-mesh for the density of states): 29 to 37 s each on 16 vCPUs (AMD EPYC).", "Of these, the runs added for the analysis of the shells (methods run: r²SCAN) used 7.7 vCPU-minutes.", "Of these, the runs added for the analysis of the Fermi level (methods run: r²SCAN) used 9.9 vCPU-minutes.", "A calculation may also rest on runs that weren't added for it."]}}